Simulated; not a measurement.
{"property": "binding of a point defect to a dislocation", "host": "AlP", "host_structure": "zinc-blende", "dislocation": "30° Shockley partial", "burgers_vector": "1/6⟨112⟩, 2.24 Å long", "line": "⟨110⟩", "glide_plane": "{111}", "core": "P core", "form": "glide set, with its core atoms paired along the line", "defect": "interstitial Cu", "series": ["Interstitials at the 30° Shockley partial (P core) in AlP, by defect", "Interstitial Cu at the dislocations of AlP, by dislocation"], "definition": "The defect's energy in the perfect crystal less that at its best place found at the core, each over the same cell without it, so that a positive value means attraction. The defect is defined by the atoms added and removed, and may take any shape. The main value has the Fermi level at the middle of each method's own gap, and on each side the charge that HSE06 makes stable there, among those found. The cores' own bands keep their filling.", "cell": "A periodic cell of 576 atoms, 15.5 Å long along the line, has two straight dislocations of opposite sign, joined by a ribbon of intrinsic stacking fault. Each lies 19 Å from the nearest other, and the cell was strained to cancel its mean stress, except along the line. The two cores are chemically unlike, and can carry opposite charges, which shifts each one's electrostatic potential. One dislocation takes the defect.", "method": "Plane-wave PAW DFT in our DFT code, at 0 K, with no vibrations or spin–orbit coupling. Every run has a cutoff of 330 eV (the middle of its fade, and below the program's default for many elements) and Gaussian smearing of 0.01 eV. r²SCAN relaxed the structures, at its own lattice. The values in HSE06 and a dielectric-dependent r²SCAN hybrid (13.6% exact exchange, which is 1/ε∞ in r²SCAN) are single points on those. Each supercell's energy follows our DFT code's search for lower electronic states, magnetic ones included. The reference is a perfect supercell of 576 atoms with the same length along the line. Forces are under 0.02 eV/Å, at the k-point (¼, ¼, ¼). Charged cells have Kumagai and Oba's correction, with r²SCAN's static permittivity (a mean of 9.5), and the two cells are aligned by the potential at the atoms farthest from the cores. A charge counts only where our own test finds its carriers bound to the defect, and not spread through the cell or along a core. A carrier that only a hybrid's own relaxation would trap is missed.", "search": "At the core the learned potential PET-MAD made 96 relaxations, from unlike hollows and other places and from random leaps. At each charge of the main search another learned potential relaxed 76 starts. In 104 more in all, the interstitial had changed places with a near atom. DFT relaxed 19 structures: the lowest of those, and at other charges its own lowest and some with a bond opened, and some for their likeness to the crystal's best. The perfect crystal was searched likewise, with 5 in DFT. At the charge +1 HSE06 prefers a state at the core whose place or spin is like the crystal's, and which lies 0.01 eV above r²SCAN's best in r²SCAN, so every method takes that one.", "known_errors": "This kind of calculation missed its small check against measurements. In Si, r²SCAN binds neutral O 44% and neutral B 90% more strongly than measured, and neutral Au 53% more weakly, though measurements average over sites. A weaker check of sites, mostly against images of nitride alloys, passed with 9 of 10: in eight cases in GaN, AlN and diamond (four from one experiment) r²SCAN puts the solute on the observed side of the core, as its size alone would, and in GaN it picks the dislocation that gathers more Al, but not the one that gathers more Mg. Binding energies in other hosts, and the charge levels, are unchecked. In 15 repeats, a cell with 1.8 times the atoms changed r²SCAN's binding by 0.025 eV (3%) on average, and by up to 0.08 eV (20%) for a charged dopant in GaAs. In 5, a longer line changed it by 0.016 eV (1%) on average. In 29 random cases, two searches from different seeds, one twice as wide and neither with exchanges of atoms, gave main values within 0.05 eV in 25. For a vacancy and an interstitial in SiC they differed by 0.6 and 0.7 eV (19 and 66%). In 6 cases the energy at some charge differed by over 0.1 eV, so the other charges and the levels are less sure. On 67 bindings in 14 semiconductors, r²SCAN in VASP differed by 0.024 eV (2%) on average, and at most by 0.18 eV (43%), for Cu in InP. That leaves out five in which VASP ended in another spin state, and those in which it gave no value. In 58 tests of r²SCAN, PBEsol and RPBE on small cells, these settings gave forces within 0.5% of those at 600 eV with the default cores.", "doubts": ["A charged defect's binding here includes the electrostatic potential of a charged line, which depends on the distance to the other core, and in a real crystal on its screening.", "Some of these results are doubtful; see the notes after them."], "charge": {"at_the_core": -1, "in_the_perfect_crystal": 1}, "binding_energy_eV": {"r²SCAN": 0.87, "HSE06": 0.59, "dielectric-dependent r²SCAN hybrid": 0.78}, "agreement": "All find attraction. They span 0.28 eV, or 38% of their mean size.", "by_charge": {"+3": {"r²SCAN at the core": "changes the other dislocation's bonds, probably by passing carriers to it", "r²SCAN in the perfect crystal": "not calculated"}, "+1": {"r²SCAN at the core": "4 P + 6 Al at 2.35–2.89 Å, 0.0 μB", "r²SCAN in the perfect crystal": "4 P + 6 Al at 2.39–2.80 Å, 0.0 μB", "binding_eV": {"r²SCAN": -0.12, "HSE06": -0.13}}, "0": {"r²SCAN at the core": "3 P + 3 Al at 2.23–2.52 Å, 1.0 μB, and metastable, as freeing carriers to a band gains 0.33 eV", "r²SCAN in the perfect crystal": "leaves electrons in a band"}, "−1": {"r²SCAN at the core": "2 P + 1 Al at 2.22–2.65 Å, 0.0 μB", "r²SCAN in the perfect crystal": "leaves electrons in a band"}}, "charge_levels": {"about": "Transitions between the charges that count, in eV above the perfect crystal's valence edge, so with no shallow, hydrogen-like ones. HSE06 has only the charges that r²SCAN makes stable, or nearly so, in or near its gap, at the core or in the crystal. The core's are given only within the window in which the clean core stays neutral, as judged by the clean array's bands and by opening a bond to trap two carriers.", "r²SCAN": {"crystal's_gap": 1.92, "in_the_perfect_crystal": "none found", "window": [1.04, 1.38], "at_the_core": "none found", "binding_eV_with_the_Fermi_level_at_the_window's_ends": [1.03, 1.71]}, "HSE06": {"crystal's_gap": 2.28, "in_the_perfect_crystal": "none found", "window": [1.08, 1.72], "at_the_core": "none found", "binding_eV_with_the_Fermi_level_at_the_window's_ends": [0.46, 1.74]}}, "by_place": {"about": "r²SCAN's binding at each unlike place that it relaxed, with the charge +1 there and in the perfect crystal. It leaves out 2 where the defect didn't hold that charge or the other dislocation changed, which may be lower.", "columns": ["x from the core's middle (Å)", "y", "the clean site's volume (% over the crystal's)", "nearest atoms", "binding (eV)"], "rows": [[2.0, -4.6, -1.0, "4 P + 6 Al at 2.35–2.89 Å", -0.12], [-0.3, 1.4, 3.7, "3 P + 3 Al at 2.26–2.60 Å", -0.1], [-1.3, -4.6, -2.0, "4 P + 6 Al at 2.35–2.84 Å", -0.13], [2.7, 1.9, 1.8, "4 P + 5 Al at 2.36–2.94 Å", -0.18], [-4.4, -0.5, 1.2, "3 P + 3 Al at 2.25–2.55 Å", -0.24]]}, "structures_in_r²SCAN": {"about": "Of the main states. Atoms are given in Å from the guest, with z along the line, and at the core y normal to {111}. The crystal's nearest neighbours are 2.37 Å apart. An interstitial's clean site is the six nearest atoms of the clean cell. A Löwdin charge depends on its basis, and suits only a comparison of the two places.", "clean_core": {"period_ang": 7.75, "in_7.75_ang_of_line": {"rings_of_3_4_5_or_7_atoms": {"5": 3}, "atoms_without_their_four_usual_neighbours": {"P bonded to 3 Al and 1 P": 2}}, "shortest_and_longest_bonds_ang": {"Al–P": [2.32, 2.46], "P–P": [2.28, 2.28]}, "least_and_greatest_bond_angle_deg": [90, 125]}, "at_the_core": {"ang_from_the_core's_middle": 0.7, "side": "the extra half-plane's (compressed)", "clean_site's_Voronoi_volume_percent_over_the_crystal's": 1.8, "electron's_potential_energy_at_the_clean_site_over_the_far_atoms'_eV": -0.52, "nearest_atoms": "2 P + 1 Al at 2.22–2.65 Å", "host_atoms_that_moved_over_0.3_bonds": 2, "Lowdin_charge_e": 0.7, "moment_added_to_the_cell_muB": 0.0, "charge_correction_eV": 0.08, "atoms": ["Cu 0.00 0.00 0.00", "P -0.06 0.03 2.22", "P -0.12 0.02 -2.22", "Al -2.08 0.97 -1.31", "Al -0.08 -2.27 -1.74", "Al 2.01 0.97 1.85", "Al 2.00 0.95 -2.09", "P 3.12 0.17 -0.11", "Al -0.07 -2.29 2.21", "P 1.02 -3.04 0.22", "P -3.25 0.19 0.62", "Al -2.12 1.00 2.58", "P -1.76 3.32 -0.91", "Al 3.22 -2.20 0.04", "P 1.74 3.30 1.40", "Al -3.36 -2.19 0.48", "P -2.30 -3.03 -1.49", "Al 0.53 4.04 -0.60"]}, "in_the_perfect_crystal": {"nearest_atoms": "4 P + 6 Al at 2.39–2.80 Å", "host_atoms_that_moved_over_0.3_bonds": 0, "Lowdin_charge_e": 0.86, "moment_added_to_the_cell_muB": 0.0, "charge_correction_eV": 0.08, "atoms": ["Cu 0.00 0.00 0.00", "P -1.13 0.79 -1.95", "P 2.25 0.79 0.00", "P 0.00 -2.39 0.00", "P -1.13 0.79 1.95", "Al 1.14 1.62 -1.98", "Al 1.14 1.62 1.98", "Al -1.14 -1.62 -1.98", "Al -2.29 1.62 0.00", "Al 2.29 -1.62 0.00", "Al -1.14 -1.62 1.98"]}}, "notes_on_the_results": {"doubts": ["In r²SCAN the clean cell would itself take up charge at that Fermi level, so the neutral line isn't the true reference there."]}, "run_times": ["r²SCAN relaxation of the host alone in the dipole's cell, with a search for lower electronic states, in our DFT code (576 atoms): 26 s on one H100.", "a search of a defect's sites and shapes, with the learned potential PET-MAD, 2 runs (576 atoms): 450 to 619 s each on 16 vCPUs (AMD EPYC 9755).", "r²SCAN relaxation of the defect in the dipole's cell, with a search for lower electronic states, in our DFT code, 19 runs (577 atoms): 43 to 142 s each on one H100.", "relaxations with a learned potential, and not DFT, 12 runs (577 atoms): 4 to 22 s each on one shared H100.", "r²SCAN relaxation of the host after the guest has left, in the dipole's cell, with a search for lower electronic states, in our DFT code, 2 runs (576 atoms): 30 to 39 s each on one H100.", "HSE06 single point of the defect in the dipole's cell, with a search for lower electronic states, in our DFT code, 3 runs (577 atoms): 57 to 62 s each on one H100.", "HSE06 single point of the host alone in the dipole's cell, with a search for lower electronic states, in our DFT code (576 atoms): 45 s on one H100.", "r²SCAN relaxation of carriers that the clean core traps, in the dipole's cell, with a search for lower electronic states, in our DFT code, 2 runs (576 atoms): 28 to 35 s each on one H100.", "HSE06 single point of carriers that the clean core traps, in the dipole's cell, with a search for lower electronic states, in our DFT code (576 atoms): 48 s on one H100.", "dielectric-dependent r²SCAN hybrid single point of the defect in the dipole's cell, with a search for lower electronic states, in our DFT code (577 atoms): 75 s on one H100.", "dielectric-dependent r²SCAN hybrid single point of the host alone in the dipole's cell, with a search for lower electronic states, in our DFT code (576 atoms): 65 s on one H100.", "r²SCAN relaxation of the host alone in the perfect supercell, with a search for lower electronic states, in our DFT code (576 atoms): 24 s on one H100.", "r²SCAN relaxation of the defect in the perfect supercell, with a search for lower electronic states, in our DFT code, 5 runs (577 atoms): 36 to 56 s each on one H100.", "HSE06 single point of the defect in the perfect supercell, with a search for lower electronic states, in our DFT code (577 atoms): 64 s on one H100.", "HSE06 single point of the host alone in the perfect supercell, with a search for lower electronic states, in our DFT code (576 atoms): 44 s on one H100.", "dielectric-dependent r²SCAN hybrid single point of the defect in the perfect supercell, with a search for lower electronic states, in our DFT code (577 atoms): 73 s on one H100.", "dielectric-dependent r²SCAN hybrid single point of the host alone in the perfect supercell, with a search for lower electronic states, in our DFT code (576 atoms): 68 s on one H100."]}